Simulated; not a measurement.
{"formula": "SrPt5Sb2", "space_group": "Immm", "property": "plasma frequency and Fermi velocity", "method": {"name": "r²SCAN", "program": "The DFT code and BoltzTraP2 26.3.1", "known_error": "In our tests on 28 metals, its plasma frequencies missed the measured ones by 13% in the median and were mostly too high, most of all in the magnets Fe and FeSn, at 1.7 and 2.6 times the measured."}, "notes": ["BoltzTraP2 interpolated the bands from 5541 irreducible k-points. The sums over the Fermi surface are at 300 K, without spin–orbit coupling. The plasma frequency is Drude's, unscreened. All electrons are taken to have one mean free path λ, which isn't calculated. Correlations that make electrons heavier are left out."], "structure": {"cell": {"a": 4.174, "b": 7.245, "c": 10.639}, "sites": [["Sr", "2a", 0, 0, 0], ["Pt", "2d", 0.5, 0, 0.5], ["Pt", "8l", 0, 0.1925, 0.3679], ["Sb", "4j", 0.5, 0, 0.2531]], "relaxed_in": "r²SCAN", "starting_structure": "a calculated one from the Alexandria database"}, "values": {"plasma_frequency_eV": 3.63, "rms_fermi_velocity_1e5_m_per_s": 3.89, "resistivity_times_mean_free_path_1e-16_ohm_m2": 16.3, "lowest_plasma_frequency_eV": 3.34, "highest_plasma_frequency_eV": 3.9, "resistivity_times_mean_free_path_along_best_axis_1e-16_ohm_m2": 14.6, "resistivity_times_mean_free_path_along_worst_axis_1e-16_ohm_m2": 18.2}, "ground_state": {"method": "r²SCAN", "program": "dft", "energy_above_hull_meV_per_atom": 107, "magnetic_order": "none"}, "notes_on_the_results": {"notes": ["The plasma frequency is 3.90 eV along c, 3.64 along a and 3.34 along b, with a root mean square of 3.63. On their own k-mesh, these sums have 0.67 states per eV and atom at the Fermi level.", "The resistivity times λ is 14.6 × 10⁻¹⁶ Ω m² along a, 16.7 along c and 18.2 along b, with a harmonic mean of 16.3."]}, "run_times": {"this_property": ["r²SCAN single point with band energies (8 atoms, 288 k-points, bands at 98 k-points): 24 s on 4 vCPUs (Intel Xeon).", "r²SCAN single point with band energies, 13 runs (8 atoms, 288 k-points): from 8 s (bands at 244 k-points) to 47 s (bands at 1,109 k-points) on 16 vCPUs, summing to 6.2 min.", "BoltzTraP2, band interpolation and Boltzmann transport, 4 runs (8 atoms, 7 bands): from 4 s (98 irreducible k-points) to 20 s (1,976 irreducible k-points) on 4 vCPUs (AMD EPYC), summing to 33 s.", "BoltzTraP2, band interpolation and Boltzmann transport (8 atoms, 7 bands, 5,541 irreducible k-points): 92 s on 32 vCPUs (Intel Xeon).", "Together these used 2.5 vCPU-hours."]}}